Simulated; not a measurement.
{"formula": "K2MgPt2O6", "space_group": "C2/m", "property": "band gap under pressure", "method": {"name": "r²SCAN, from cells of slightly less and more volume with the shape and atoms relaxed, at 0 K", "program": "dft", "known_error": "In our tests of r²SCAN on nine mostly stiff crystals without moments, the gap's dE/d ln V was on average 1.0 eV from the measured one and its dE/dP 7 meV per GPa, though a soft crystal's error per GPa can be many times that."}, "notes": ["The slopes leave out spin–orbit coupling, which can change them.", "The remaining notes are on the crystal's structure and ground state.", "In our tests on compounds of Rh, Ir, Pd, Pt or Au with oxygen or a halogen, the gap in r²SCAN was typically 30 to 50% narrower than HSE06's, which may itself be too wide.", "With spin–orbit coupling a gap in r²SCAN is usually too narrow, so it needn't be nearer the real one than the gap without."], "structure": {"cell": {"a": 5.352, "b": 9.354, "c": 6.301, "beta": 106.42}, "sites": [["K", "4g", 0, 0.1653, 0], ["Mg", "2c", 0, 0, 0.5], ["Pt", "4h", 0, 0.334, 0.5], ["O", "4i", 0.2845, 0, 0.3319], ["O", "8j", 0.2246, 0.1709, 0.6674]], "relaxed_in": "r²SCAN", "starting_structure": "a guess, made by putting other elements into another crystal's structure, and relaxing or resizing it with learned potentials"}, "values": {"gap_slope_with_pressure_meV_per_GPa": 35.2, "gap_slope_with_log_volume_eV": -3.14, "least_direct_gap_slope_with_log_volume_eV": -2.83, "hydrostatic_bulk_modulus_GPa": 89.4}, "ground_state": {"method": "r²SCAN", "program": "dft", "energy_above_hull_meV_per_atom": 0, "band_gap_eV": 2.43, "band_gap_with_spin_orbit_eV": 2.32, "magnetic_order": "none"}, "notes_on_the_results": {"notes": ["With 2% less and more volume (steps of 0.02 in ln V), and the shape and atoms relaxed, the pressure changes by +1.88 and −1.70 GPa, which is a bulk modulus of 89.4 GPa. Each 1% of volume changes a by 0.22%, b by 0.23% and c by 0.54%, and the angles too.", "The r²SCAN gap changes by +64 meV when squeezed and by −62 meV when stretched, so dE/d ln V is −3.14 eV and dE/dP is 35.2 meV per GPa.", "The least direct gap changes by +57 meV when squeezed and by −56 meV when stretched, so its dE/d ln V is −2.83 eV and its dE/dP is 31.6 meV per GPa."]}, "run_times": {"this_property": ["r²SCAN relaxation in a fixed cell, 7 runs (11 atoms, 240 k-points): from 12 s (3 steps) to 39 s (5 steps) on 16 vCPUs (Intel Xeon), summing to 2.1 min.", "r²SCAN single point with band energies, 3 runs (11 atoms, 80 k-points): from 18 s (bands at 69 k-points) to 30 s (bands at 79 k-points) on 4 vCPUs (Intel Xeon), summing to 77 s.", "Together these used 39 vCPU-minutes."]}}